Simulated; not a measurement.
{"formula": "Sc2Ni15Ir2", "space_group": "R-3m", "property": "magnetic ground state among collinear orders", "method": {"name": "r²SCAN", "program": "dft", "known_error": "On metals of V to Ni other than oxides and halides in our tests, it told rightly whether a magnet has a net moment or is an antiferromagnet in 82 of 96, made strong magnets' net moments 14% too large on average, and gave moments to 13 of 22 that have no magnetic order. Its competing phases and elements may have used any of our builds. Put on one zero, their energies agreed within 0.13 meV per atom in nine of ten, but about one magnetic run in fifty ended in another state."}, "notes": ["The moments are spins alone, and a site's is that within a sphere whose radius is about 0.4 of its atom's shortest bond.", "A label such as Ni1 counts that element's sites, in the structure's order.", "The values with spin–orbit coupling rest on a further run, with no atom moved and the spins started along c. All the others leave it out.", "Moments that are too large can reverse the polarisation's sign, as they do in iron.", "In our tests r²SCAN made most magnetic metals' net moments too large, a few by over half. A weak moment can be several times too large, and even a large one may not be real."], "caution": "Some of these results are doubtful; see the notes after them.", "values": {"magnetic_order": "ferromagnetic", "kind_of_order_is_decided_in_this_method": true, "net_moment_μB_per_formula_unit": 9.52, "magnetisation_T": 0.48, "site_moments_μB": {"Sc": -0.13, "Ni1": 0.61, "Ni2": 0.62, "Ni3": 0.7, "Ir": 0.54}, "spin_polarisation_at_fermi_level_percent": -58, "with_spin_orbit": {"sizes_of_spin_moments_μB": {"Ni": 0.63, "Ir": 0.49}, "net_spin_moment_μB_per_formula_unit": 9.03}, "without_it_on_the_same_k_points": {"sizes_of_spin_moments_μB": {"Ni": 0.63, "Ir": 0.53}, "net_spin_moment_μB_per_formula_unit": 9.21}, "list_of_orders": [{"order": "parallel spins", "energy_meV_per_magnetic_atom": 0}, {"order": "spins opposed in half of the Ni1–Ni2 pairs at 2.36 Å and half of the Ni2–Ni3 pairs at 2.46 Å (0.3 to 0.6 μB on Ni and 0.3 μB on Ir)", "energy_meV_per_magnetic_atom": 36}, {"order": "spins opposed in none of the Ni1–Ni2 pairs at 2.36 Å and half of the Ni2–Ni3 pairs at 2.46 Å (0.4 to 0.7 μB on only 4/5 of the Ni and 0.3 μB on Ir)", "energy_meV_per_magnetic_atom": 37}]}, "structure": {"cell": {"a": 8.181, "c": 11.995}, "sites": [["Sc", "6c", 0, 0, 0.3409], ["Ni", "9d", 0.5, 0, 0.5], ["Ni", "18f", 0.3024, 0, 0], ["Ni", "18h", 0.1635, 0.8365, 0.4884], ["Ir", "6c", 0, 0, 0.1046]], "relaxed_in": "r²SCAN", "starting_structure": "a calculated one from the Alexandria database"}, "ground_state": {"method": "r²SCAN", "program": "dft", "energy_above_hull_meV_per_atom": 80}, "notes_on_the_results": {"notes": ["By their coarse meshes of k-points, the list's energies can be several meV off.", "The polarisation is averaged over about 0.1 eV, and is negative since it favours the minority spin.", "This is the lowest state found from 15 collinear starts. The list's distances and energies, per Ni or Ir atom, are from rougher runs with fewer k-points, on the structure relaxed from parallel spins. With the two compared states relaxed and with the full k-points, the best other state lies 34 meV per Ni or Ir atom higher. The list leaves out the state without moments, which lies at +56."]}}